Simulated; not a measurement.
{"formula": "SnO", "space_group": "P4/nmm", "property": "thermal expansion", "method": {"name": "the quasi-harmonic approximation to first order (Grüneisen's relation), by finite displacements in r²SCAN+rVV10", "program": "The DFT code for the forces and stresses, with our own scripts for the phonons and their sums", "known_error": "In our test of r²SCAN+rVV10 on four simple layered crystals, none of them a halide, a metal or a magnet, the mean coefficient was up to 15% from the measured one, and an axis's up to a third. Our tests gave crystals with little or no gap a smearing of 0.25 eV, which is wider than this record's, and coarser k-meshes."}, "notes": ["The phonons are frozen waves at the 10 distinct wavevectors of a superlattice 14.4 Å across, in supercells of up to 16 atoms, with the crystal pulled and pushed by up to 0.8%. The modes that bend and part the layers lie in a small part of the zone, so our own scripts interpolate the force constants to a dense mesh, leaving out the long-range field of any polar mode.", "The modes and the stiffness are kept as at 0 K, so above 300 K a real crystal's coefficient usually rises further than these do.", "The full quasi-harmonic approximation, which lets the crystal soften as it swells, is no surer than the first order. Here the full approximation takes each frequency as a straight line in the strain. In our test on seven cubic crystals, a fifth to a third of its rise over the first-order value came from that simplification.", "The listed modes are at the volume of 0 K, and their Grüneisen parameters are for pressure from all sides. A single mode's is less sure than a group's, above all at a low frequency.", "In a metal the axes are much less sure than their mean.", "Left out are defects, melting and other changes of phase, and any anharmonicity beyond the modes' shift with strain.", "A mean coefficient is over the directions, and at one temperature unless a range is named. The bulk moduli are Reuss's bound. Those at 0 and 300 K are the static lattice's at those temperatures' volumes, so they have only the softening that comes from swelling. The modes are grouped by frequency, and their Grüneisen parameters are weighted by heat capacity. Those, the thermal pressures and any compliances are at the volume of 0 K with zero-point motion, and the mean coefficient is the thermal pressure over three times the modulus there.", "Wavevectors q are in the reciprocal axes of the conventional cell.", "The values leave out spin–orbit coupling."], "caution": "Some of these results are doubtful; see the notes after them.", "values": {"mean_linear_expansion_at_300_K_1e-6_per_K": 15.7, "expansion_by_axis_at_300_K_1e-6_per_K": {"a": 9.7, "b": 9.7, "c": 28}, "thermal_pressure_by_axis_at_300_K_MPa_per_K": {"a": 2.4, "b": 2.4, "c": 1.4}, "compliances_at_0_K_per_TPa": {"S11 + S12": 5.21, "S13": -2.06, "S33": 28.0}, "mean_linear_expansion_by_temperature_1e-6_per_K": {"100 K": 10.8, "200 K": 14.5, "300 K": 15.7, "400 K": 16.2, "500 K": 16.3, "700 K": null, "1000 K": null, "1300 K": null}, "mean_linear_expansion_from_300_to_1000_K_1e-6_per_K": null, "fully_quasi_harmonic_expansion_at_300_K_1e-6_per_K": 17.5, "electrons_part_of_expansion_1e-6_per_K": -0.7, "mean_gruneisen_parameter_at_300_K": 0.75, "mean_frequency_by_half_of_the_modes_cm-1": {"lower": 121, "upper": 378}, "gruneisen_parameter_by_half_of_the_modes": {"lower": 0.9, "upper": 0.6}, "part_of_mean_expansion_by_half_of_the_modes_1e-6_per_K": {"lower": 11.1, "upper": 5.4}, "thermal_pressure_at_300_K_MPa_per_K": 1.6, "zero_point_swelling_percent_of_volume": 0.73, "volume_at_300_K_Å3_per_atom": 17.46, "density_at_300_K_g_per_cm3": 6.41, "static_bulk_modulus_GPa": 34, "bulk_modulus_at_0_K_GPa": 33, "bulk_modulus_at_300_K_GPa": 31, "heat_capacity_at_constant_pressure_at_300_K_J_per_K_mol_atoms": 21.8, "specific_heat_at_300_K_J_per_g_K": 0.324, "calculated_wavevectors": [{"at": "Γ", "modes_as_cm-1_and_gruneisen_parameter": [[116, 0.7], [116, 0.7], [214, 0.29], [267, 0.82], [267, 0.82], [358, 0.59], [381, -0.25], [475, 0.65], [475, 0.65]]}, {"at": "Z", "modes_as_cm-1_and_gruneisen_parameter": [[49, 2.8], [49, 2.8], [55, 6.3], [113, 0.4], [113, 0.4], [206, 0.26], [273, 0.96], [273, 0.96], [351, 0.41], [458, 0.57], [458, 0.57], [531, 0.2]]}, {"at": "q = (1/4, 0, 1/4)", "modes_as_cm-1_and_gruneisen_parameter": [[49, 2.5], [72, 0.8], [81, 1.3], [110, 0.6], [150, 0.5], [199, 0.41], [319, 0.74], [329, 0.43], [365, 0.26], [415, 0.41], [451, 0.62], [489, 0.3]]}, {"at": "X", "modes_as_cm-1_and_gruneisen_parameter": [[89, 1.3], [89, 1.3], [97, 0.6], [97, 0.6], [182, 0.23], [182, 0.23], [360, 0.42], [360, 0.42], [401, 0.63], [401, 0.63], [436, 0.4], [436, 0.4]]}, {"at": "R", "modes_as_cm-1_and_gruneisen_parameter": [[82, 0.7], [82, 0.7], [96, 0.6], [96, 0.6], [192, 0.63], [192, 0.63], [326, 0.33], [326, 0.33], [401, 0.65], [401, 0.65], [438, 0.25], [438, 0.25]]}, {"at": "q = (1/4, 1/4, 0)", "modes_as_cm-1_and_gruneisen_parameter": [[27, 5.6], [55, 2.1], [121, 0.3], [133, 0.5], [164, 0.5], [201, 0.23], [215, 1.21], [322, 0.74], [358, 0.2], [386, 0.71], [484, 0.53], [500, 0.19]]}, {"at": "q = (1/4, 1/4, 1/2)", "modes_as_cm-1_and_gruneisen_parameter": [[63, 2.5], [67, 2.1], [115, -0.1], [135, 1.2], [161, 0.4], [198, 0.44], [233, 1.41], [328, 0.61], [373, 0.52], [378, 0.64], [430, 0.25], [519, 0.29]]}, {"at": "q = (1/2, 1/4, 1/4)", "modes_as_cm-1_and_gruneisen_parameter": [[79, 1.0], [79, 1.0], [130, 0.5], [130, 0.5], [191, 0.44], [191, 0.44], [282, 0.9], [282, 0.9], [317, 0.76], [317, 0.76], [499, 0.32], [499, 0.32]]}, {"at": "M", "modes_as_cm-1_and_gruneisen_parameter": [[76, 0.2], [76, 0.2], [149, 0.0], [149, 0.0], [198, 0.99], [198, 0.99], [206, 0.48], [206, 0.48], [207, 0.66], [207, 0.66], [531, 0.45], [531, 0.45]]}, {"at": "A", "modes_as_cm-1_and_gruneisen_parameter": [[104, 1.2], [104, 1.2], [152, 0.1], [152, 0.1], [200, 1.16], [200, 1.16], [200, 0.35], [200, 0.35], [288, 1.54], [288, 1.54], [517, 0.24], [517, 0.24]]}]}, "measured": ["The measured bulk modulus is 35 GPa, by X-ray diffraction under pressure, on a powder (Giefers et al., Physica B: Condensed Matter, 2005).", "Measured: bulk modulus 35 GPa.", "Measured: density 6.45 g/cm³ (tetragonal, 298 K).", "Measured: density 6.446 g/cm³ (tetragonal, 273 K).", "Measured: density 6.446 g/cm³ (tetragonal).", "Measured: heat capacity 44 J/(mol K) (298 K).", "Measured: heat capacity 44.31 J/(mol K) (298 K).", "Measured: volume 18.13 Å³/atom (296 K, diffraction).", "Measured: volume 17.48 Å³/atom (diffraction).", "Measured: volume 17.46 Å³/atom (diffraction)."], "structure": {"origin_choice": 2, "cell": {"a": 3.794, "c": 4.767}, "sites": [["Sn", "2c", 0.25, 0.25, 0.2403], ["O", "2a", 0.75, 0.25, 0]], "relaxed_in": "r²SCAN+rVV10", "starting_structure": "a measured one from the Crystallography Open Database"}, "ground_state": {"method": "r²SCAN+rVV10", "program": "dft", "energy_above_hull_meV_per_atom": 39, "magnetic_order": "none"}, "notes_on_the_results": {"notes": ["As a check, a set that samples the zone more coarsely (the 8 distinct wavevectors of a superlattice 9.5 Å across, in supercells of up to 16 atoms) gives a mean coefficient of 16.6 × 10⁻⁶/K and a mean Grüneisen parameter of 0.80, both at 300 K. Along an axis the two sets' coefficients differ by up to 2.4 × 10⁻⁶/K.", "By 700 K its length along an axis has changed by over 1.7%, beyond which this first-order theory isn't trusted. At face value, and if the crystal stays solid, its mean coefficients in 10⁻⁶/K are 16.1 at 700 K, 15.6 at 1000 K, 15.0 at 1300 K and an average of 16.0 from 300 to 1000 K, none of which is counted as a result.", "In the coarser set of wavevectors, the Grüneisen parameters of the groups of modes differ by up to 0.08, and their mean frequencies by up to 1%.", "Modes with a negative Grüneisen parameter cancel under 1% of what the rest adds to the mean coefficient. In the coarser set that share is 0%.", "In DFT the crystal has no imaginary mode at the wavevectors that were calculated for these numbers, at the volume that it has at rest. The electrons are smeared by 0.05 eV, which can hide an instability that comes from states near the Fermi level. The crystal is stable throughout the zone in the learned potentials PET-OMAD, PET-MAD and PET-OMat, on structures that the potentials relaxed and DFT didn't.", "A separate calculation of its harmonic spectrum, by frozen waves, found no imaginary mode at its own wavevectors.", "The remaining notes are on the crystal's structure and ground state.", "Only estimates put some other structures of this formula higher, so one may still be lower. They rest partly on a stored DFT result in the DFT code's r²SCAN+rVV10, and partly on structures that a learned potential relaxed, and DFT didn't.", "The ground state's bands, in r²SCAN+rVV10, touch or overlap only slightly, and that functional can close a real gap."]}, "run_times": {"this_property": ["The learned potential PET-OMAD, relaxation, and quasi-harmonic phonons in supercells (4-atom unit cell): 1.7 min on 4 vCPUs (AMD EPYC).", "The learned potential PET-MAD, relaxation, and quasi-harmonic phonons in supercells (4-atom unit cell): 2.1 min on 4 vCPUs (AMD EPYC).", "The learned potential PET-OMat, relaxation, and quasi-harmonic phonons in supercells (4-atom unit cell): 1.8 min on 4 vCPUs (AMD EPYC).", "r²SCAN+rVV10 single point, 112 runs: from 19 s (4 atoms, 960 k-points) to 5.1 min (16 atoms, 250 k-points) on 4 vCPUs (Intel Xeon), summing to 3.5 h.", "Together these used 14 vCPU-hours."]}}